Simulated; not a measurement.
{"formula": "Hf2MoCu", "space_group": "Fm-3m", "property": "plasma frequency and Fermi velocity", "method": {"name": "r²SCAN", "program": "The DFT code and BoltzTraP2 26.3.1", "known_error": "In our tests on 28 metals, its plasma frequencies missed the measured ones by 13% in the median and were mostly too high, most of all in the magnets Fe and FeSn, at 1.7 and 2.6 times the measured."}, "notes": ["BoltzTraP2 interpolated the bands from 256 irreducible k-points. The sums over the Fermi surface are at 300 K, without spin–orbit coupling. The plasma frequency is Drude's, unscreened. All electrons are taken to have one mean free path λ, which isn't calculated. Correlations that make electrons heavier are left out."], "structure": {"cell": {"a": 6.531}, "sites": [["Hf", "8c", 0.25, 0.25, 0.25], ["Mo", "4a", 0, 0, 0], ["Cu", "4b", 0.5, 0.5, 0.5]], "relaxed_in": "r²SCAN", "starting_structure": "a calculated one from the Alexandria database"}, "values": {"plasma_frequency_eV": 4.7, "rms_fermi_velocity_1e5_m_per_s": 4.79, "resistivity_times_mean_free_path_1e-16_ohm_m2": 10.8}, "ground_state": {"method": "r²SCAN", "program": "dft", "energy_above_hull_meV_per_atom": 70, "magnetic_order": "none"}, "notes_on_the_results": {"notes": ["On their own k-mesh, these sums have 0.64 states per eV and atom at the Fermi level."]}, "run_times": {"this_property": ["r²SCAN single point with band energies, 5 runs (4 atoms, 9×9×9 k-mesh): from 9 s (bands at 45 k-points) to 14 s (bands at 320 k-points) on 4 vCPUs, summing to 57 s.", "BoltzTraP2, band interpolation and Boltzmann transport, 3 runs (4 atoms, 3 bands): from 4 s (45 irreducible k-points) to 6 s (256 irreducible k-points) on 4 vCPUs (AMD EPYC), summing to 14 s.", "Together these used 4.7 vCPU-minutes."]}}